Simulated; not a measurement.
{"formula": "Ag3MnF7", "space_group": "Cm", "property": "effective masses", "method": {"name": "r²SCAN+U without spin–orbit coupling or phonons, as the bare bands' conductivity masses, averaged over each edge's carriers at 300 K", "program": "The DFT code and BoltzTraP2 26.3.1"}, "notes": ["A carrier's mass is the harmonic mean over directions.", "The distance to the next band is the least at one k-point, among the states within 0.1 eV of the edge.", "The moments are held in their order, which a real crystal may have lost at 300 K. Another order, even of nearly the same energy, can halve or double a heavy mass.", "These masses can depend strongly on the U, and with the same U two codes differed by a quarter in one of our tests. Real carriers in such a crystal may hop as small polarons, which are left out.", "The remaining notes are on the crystal's structure and ground state.", "In our tests on five chlorides and bromides, the gap in r²SCAN with a U was up to 1.5 eV too narrow. We have tested no fluoride, whose gap may be several eV too narrow.", "r²SCAN+U can choose the wrong magnetic order, or give one to a crystal that really has none."], "caution": "Some of these results are doubtful; see the notes after them.", "values": {"electron_mass_mₑ": 34, "electron_masses_by_direction_mₑ": {"at 7° from c": 24, "at 7° from the normal to the bc plane": 36, "along b": 50}, "electron_density_of_states_mass_mₑ": 12, "effective_density_of_conduction_states_at_300_K_per_cm3": 1.1e+21, "distance_to_the_next_conduction_band_of_its_spin_eV": 1.48, "hole_mass_mₑ": 4.4, "hole_masses_by_direction_mₑ": {"at 8° from a": 1.7, "at 8° from the normal to the ab plane": 17, "along b": 44}, "hole_density_of_states_mass_mₑ": 8.5, "effective_density_of_valence_states_at_300_K_per_cm3": 6.2e+20, "distance_to_the_next_valence_band_of_its_spin_eV": 0.11}, "structure": {"cell": {"a": 8.145, "b": 7.432, "c": 6.076, "beta": 124.07}, "sites": [["Ag", "2a", 0, 0, 0], ["Ag", "4b", 0.0146, 0.2606, 0.5366], ["Mn", "2a", 0.5088, 0, 0.0379], ["F", "2a", 0.3348, 0, 0.1922], ["F", "2a", 0.6451, 0, 0.8061], ["F", "2a", 0.9819, 0, 0.3815], ["F", "4b", 0.1594, 0.3186, 0.2767], ["F", "4b", 0.3575, 0.1841, 0.7971]], "relaxed_in": "r²SCAN+U (U = 1.7 eV on Mn)", "starting_structure": "a calculated one from the Alexandria database"}, "ground_state": {"method": "r²SCAN+U", "program": "dft", "energy_above_hull_meV_per_atom": 55, "magnetic_order": "antiferromagnetic"}, "notes_on_the_results": {"notes": ["The gap of these bands, 0.18 eV, is well under HSE06's, 1.01, but HSE06 can overstate the gaps of such compounds, so either may be the nearer.", "The real crystal may be a metal, without these band edges.", "The magnetic cell is twice as large as the crystal's primitive cell. That folds the bands, so the next band can be the same one, brought from another wavevector.", "The remaining notes are on the crystal's structure and ground state.", "Another structure of this formula, one from Alexandria in space group Cm too but with its atoms arranged differently, lies 32 meV per atom below the crystal."], "on_the_method": {"known_error": "We have no test on magnets or on bands as narrow as its electrons' and holes', whose masses depend strongly on the functional and the U, and whose real carriers often hop as small polarons."}}, "run_times": {"this_property": ["r²SCAN+U single point with band energies, 5 runs (22 atoms, 126 k-points, spin-polarised): from 46 s (bands at 53 k-points) to 2.3 min (bands at 297 k-points) on 16 vCPUs (AMD EPYC), summing to 8.8 min.", "BoltzTraP2, band interpolation and Boltzmann transport (22 atoms, 10 bands, 559 irreducible k-points): 6 s on 4 vCPUs (Intel Xeon).", "Together these used 2.4 vCPU-hours."]}}